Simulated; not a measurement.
{"step": "CHCC* → CHC* + C*", "face": "NiAl(100)", "about": "Part of a network of reactions for the thermal atomic layer deposition of NiAl on itself. The slab was cut from the crystal at rev-vdW-DF2's lattice (a = 2.881 Å), and is 8.6 Å thick, with its lowest 57% of atoms held and Al outermost. In rev-vdW-DF2 its surface energy is 26% above that of the lowest face that was tried, (110), at chemical potentials midway between those of the film's equilibria with its two neighbouring solids. In rev-vdW-DF2's tests of this slab with Cl, CO and an adatom, a finer k-mesh than the energies' moved an energy of adsorption by up to 0.02 eV (1.4%), a wider cell (where the site was the same) by 0.007 eV (0.4%), and more held layers by 0.03 eV (1.9%), where the percentages are of those energies' mean size.", "method": "Plane-wave PAW DFT in our DFT code. rev-vdW-DF2 made the structures and vibrations, from starts that learned potentials proposed, and r²SCAN+rVV10, optB88-vdW and RPBE are single points on those structures. optB88-vdW is close kin to rev-vdW-DF2, so their agreement shows little, and RPBE has no dispersion, so it binds large fragments too weakly. A star marks what is adsorbed. Each fragment is alone in its cell on a clean face, where a film that grows is crowded and rough. Energies are electronic, with no zero-point energy unless they say so. The slab is Al48Ni36, with its lowest 48 atoms held, in a cell of 1.00 nm² by 25 Å, with a dipole correction. Its k-mesh is 2×2 shifted for structures and 3×3 shifted for energies, which are extrapolated from a Gaussian smearing of 0.2 eV. Each energy had a search for lower electronic states. rev-vdW-DF2's also tested for a magnet, and the other methods have spin only where it found one. Wavenumbers are with the slab held still, so by the reduced mass the stretch of a bond to one of its atoms is too low, by up to about half where that atom is much the lighter. Reactants and products are each at their lowest found, and apart, from runs that aren't among those timed here. Atoms count as bonded within 1.22 times the sum of their covalent radii plus 0.1 Å, and hollows of different stacking aren't told apart.", "search": "The learned potential PET-MAD began 18 scans and 40 guesses with the bonds half made, and refined the lowest, which it also tried at 24 other places. Another learned potential climbed from 32 copies of the lowest tops. DFT tried 2 of the lowest paths, and a lower one may exist. Moves between sites and conformers are taken to be faster than the step. One calculator jumped between all these structures, which is the likely cause of any warning on its trajectory's energy.", "known_errors": ["Against 15 barriers of small molecules on Ru, Rh, Ir and NiAl, derived from measurements (three are those of functionals that match molecular beams, one of them RPBE), the mean absolute error was 0.41 eV (46% of the mean size) in rev-vdW-DF2, 0.50 (55%) in r²SCAN+rVV10, 0.35 (39%) in optB88-vdW and 0.16 (18%) in RPBE. On average rev-vdW-DF2 put the 7 from the gas 0.56 eV (77%) too low, the 5 splittings on the surface 0.29 eV (31%) too low and the 3 recombinations 0.28 eV (22%) too high. In rev-vdW-DF2, 29 differences between them of over 0.2 eV (0.87 on average) were 58% off, and 86% had the right sign. So rev-vdW-DF2 missed our pass mark (0.2 eV and 25%, with differences under 50% off and 85% right in sign). RPBE met it. Trends between faces are barely tested. No measured case had a halogen, a precursor or a large ligand, or was on Mo or a silicide.", "A random 162 steps were searched again on PET-MAD alone, about three times as hard and from another seed. In rev-vdW-DF2 its top was over 0.1 eV lower (about 14% of a typical barrier) in 24, and that much higher in 11. Only 10 of the lower ones were converged saddles that lead to the products, and those were at most 0.5 eV lower.", "As a test of the program alone, VASP made r²SCAN+rVV10 single points on the same structures for 1099 steps of smaller fragments without spin. Its barriers differed from our DFT code's by a mean 0.004 eV (0.6% of their mean size), and by at most 0.03."], "outcome": "The top is a saddle that was converged on DFT's forces, with a negative curvature along its mode. DFT relaxations from its two sides gave the structures before and after it. Those could stop at 0.05 eV/Å, so either may be a shelf and no true minimum.", "top_above_the_reactants_eV": {"rev-vdW-DF2": 2.08, "r²SCAN+rVV10": 2.17, "optB88-vdW": 2.12, "RPBE": 2.14, "range": "0.09 eV, 4% of their mean size (0.09 eV without RPBE)"}, "reaction_energy_eV": {"rev-vdW-DF2": -0.13, "r²SCAN+rVV10": -0.17, "optB88-vdW": -0.11, "RPBE": 0.04, "range": "0.21 eV, 187% of their mean size (0.06 eV without RPBE)", "signs": "differ, but only by RPBE's"}, "rates": {"about": "By transition-state theory, at kT/h over the highest in free energy of the top and the two sides, with no tunnelling, diffusion or count of equivalent paths. Where two fragments meet, a constant is per site, and is to be multiplied by both coverages. The adsorbate's atoms vibrate harmonically on a rigid slab, with imaginary modes and those under 50 cm⁻¹ raised to that, which understates the entropy of what is loosely bound.", "°C": [200, 300, 400], "forward": {"rev-vdW-DF2_zero_point_change_to_the_top_eV": -0.1, "rev-vdW-DF2_prefactor_over_the_top_at_300_°C_per_s": "6.6e+12", "log10_rate_constant_per_s": {"rev-vdW-DF2": [-8.3, -4.6, -1.9], "r²SCAN+rVV10": [-9.3, -5.4, -2.6], "optB88-vdW": [-8.8, -5.0, -2.3], "RPBE": [-9.0, -5.1, -2.4], "range": [1.0, 0.8, 0.7], "range_without_RPBE": [1.0, 0.8, 0.7]}}, "backward": {"rev-vdW-DF2_zero_point_change_to_the_top_eV": -0.02, "rev-vdW-DF2_prefactor_over_the_top_at_300_°C_per_s": "9.1e+12", "log10_rate_constant_per_s": {"rev-vdW-DF2": [-10.4, -6.3, -3.4], "r²SCAN+rVV10": [-11.8, -7.4, -4.4], "optB88-vdW": [-10.6, -6.5, -3.6], "RPBE": [-9.2, -5.3, -2.6], "range": [2.6, 2.1, 1.8], "range_without_RPBE": [1.4, 1.1, 1.0]}}}, "in_rev-vdW-DF2": {"apart": {"CHCC*": "C to 2 Al (×2)", "C*": "C to 4 Al and 1 Ni", "CHC*": "C to 4 Al and 1 Ni; C to 2 Al"}, "along_the_path": {"before": {"eV_against_the_top_on_the_structures_mesh": -0.85, "parting_C1–C2_Å": 1.45, "bonded": "C to 4 Al; C to 2 Al (×2)"}, "top": {"eV_against_the_top_on_the_structures_mesh": 0.0, "parting_C1–C2_Å": 2.1, "bonded": "C to 4 Al and 1 Ni; C to 2 Al (×2)"}, "after": {"eV_against_the_top_on_the_structures_mesh": -1.58, "parting_C1–C2_Å": 3.14, "bonded": "C to 4 Al and 1 Ni (×2); C to 2 Al"}}, "at_the_top": {"bonds_to_the_slab_Å": {"C1–Al(s)": [2.0, 2.01, 2.15, 2.26], "C1–Ni(s)": [2.19], "C2–Al(s)": [1.93, 2.13], "C3–Al(s)": [2.11, 2.19]}, "own_bonds_Å": {"C2–C3": 1.37, "C3–H4": 1.1}, "bader_charge_e": -3.8, "bader_charges_e": {"C1": -2.11, "C2": -0.91, "C3": -0.84, "H4": 0.06}, "work_function_eV": {"clean": 4.22, "with_it": 4.24}, "d_band_centre_of_the_bonded_atoms_when_clean_eV": -1.98, "largest_move_of_a_slab_atom_Å": 0.31, "wavenumbers_cm-1": "290i 294 341 375 413 432 463 548 684 984 1302 2974", "structure_Å": "C1 0.00 0.00 0.64; C2 1.73 -1.00 1.26; C3 1.71 -2.32 1.62; H4 1.06 -2.73 2.41; Ni(s) 0.18 0.00 -1.54; Al(s) -1.86 -0.44 0.04; Al(s) 0.43 -1.97 -0.11; Al(s) 2.13 0.38 -0.02; Al(s) -0.24 1.91 0.06; Al(s) 2.77 -3.47 0.21"}}, "run_times": ["a search for a fragment's poses with the learned potential PET-MAD (88 atoms): 441 s on 16 vCPUs (AMD EPYC).", "a search for a step's saddles with the learned potential PET-MAD (88 atoms): 704 s on 16 vCPUs (Intel Xeon).", "rev-vdW-DF2 search for a saddle and its ends in our DFT code, with the learned potential PET-MAD choosing the steps (88 atoms): 506 s on 16 vCPUs (AMD EPYC).", "rev-vdW-DF2 relaxation of a slab in our DFT code (84 atoms): 53 s on 16 vCPUs (Intel Xeon).", "rev-vdW-DF2 single point on a slab in our DFT code, with a search for lower electronic states, 3 runs (84 to 88 atoms): 25 to 516 s each on 16 vCPUs (AMD EPYC, Intel Xeon).", "r²SCAN+rVV10 single point on a slab in our DFT code, with a search for lower electronic states, 2 runs (84 to 88 atoms): 202 to 214 s each on 16 vCPUs (Intel Xeon).", "optB88-vdW single point on a slab in our DFT code, with a search for lower electronic states, 2 runs (84 to 88 atoms): 35 to 37 s each on 16 vCPUs (AMD EPYC).", "RPBE single point on a slab in our DFT code, with a search for lower electronic states, 2 runs (84 to 88 atoms): 58 to 59 s each on 16 vCPUs (Intel Xeon).", "searches for saddles and their ends with a learned potential, and not DFT (88 atoms): 9 s on one shared H100.", "rev-vdW-DF2 force constants of an adsorbate by finite differences in our DFT code (88 atoms): 507 s on 16 vCPUs (AMD EPYC)."]}